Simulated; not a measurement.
{"formula": "YFeB14", "space_group": "Imma", "property": "orbital make-up of the electronic states", "method": {"name": "r²SCAN, with Löwdin's projections of the states", "program": "our DFT code", "known_error": "In our tests on 61 crystals, our DFT code and VASP agreed within 0.05 eV on a centre and 1 point on a share nine times in ten, but another choice of orbitals often changes a share by 10 to 60% of itself, and typically moves a centre by 0.1 eV, or by 0.3 for an early metal's d and 0.7 for a metal's p."}, "notes": ["Our DFT code projects the states on free atoms' orbitals, made orthogonal by Löwdin's method, and our own script averages over energy, so counts and shares are approximate.", "A shell's centre is the mean energy of the middle 80% of its filled states, over all its element's atoms, and its marks are the means around their 10% and 90% points. Its count includes its share of the bonds, so a formally empty shell has one too.", "Energies are from the Fermi level, and states are counted down to −12 eV, or −17 for Y 4d and B 2p. A shell may have gaps between its marks, so its centre is a mean and needn't be a level. Weight in a distant band can pull a mark far out, and the centre too.", "Densities of states are of both spins, and are converged to about 5%, except beside narrow peaks and in dips. Those at the Fermi level are averaged over about 0.1 eV, so beside a steep edge they take in its tail.", "The rest of the states lies in shells that aren't named, such as most elements' outer s, or in no orbital, as between the atoms. Most metals' empty p shells aren't projected on, so their neighbours' counts and shares take in part of that weight.", "The d shell of Y is wide enough to take in part of the neighbours' states, so its weight in the filled states and at the Fermi level can be too high.", "The remaining notes are on the crystal's structure and ground state.", "r²SCAN puts the magnetic metals Cr, Fe and Co too low in energy beside many of their compounds, so one that has been made can seem unstable, most of all where that element is among its competing phases.", "r²SCAN can give a metal moments that are too large, or that the real one lacks, and can choose the wrong order."], "values": {"filled_shells": {"Y 4d": {"electrons_per_atom": 1.8, "centre_eV": -5.16, "lower_mark_eV": -10.9, "upper_mark_eV": -0.7}, "Fe 3d": {"electrons_per_atom": 6.6, "centre_eV": -3.22, "lower_mark_eV": -6.5, "upper_mark_eV": -0.8}, "B 2p": {"electrons_per_atom": 2.4, "centre_eV": -6.4, "lower_mark_eV": -12.1, "upper_mark_eV": -2.7}}, "states_at_the_fermi_level_per_eV_per_atom": 0.086, "mean_states_per_eV_per_atom_in_ranges_from_the_fermi_level": {"−1.5 to 0 eV": 0.14, "−0.3 to 0 eV": 0.1, "0 to 0.3 eV": 0.11, "0 to 1.5 eV": 0.22}, "shares_at_the_fermi_level_percent": {"B 2p": 46, "Fe 3d": 24, "Y 4d": 23, "the rest": 7}, "states_at_the_fermi_level_per_eV_per_atom_of_its_element": {"Y 4d": 0.32, "Fe 3d": 0.34, "B 2p": 0.045}}, "structure": {"cell": {"a": 5.849, "b": 10.561, "c": 8.258}, "sites": [["Y", "4e", 0, 0.25, 0.6343], ["Fe", "4c", 0.25, 0.25, 0.25], ["B", "8h", 0, 0.0879, 0.1686], ["B", "8h", 0, 0.1374, 0.3708], ["B", "8h", 0, 0.1668, 0.9651], ["B", "16j", 0.1605, 0.0602, 0.8387], ["B", "16j", 0.2482, 0.0793, 0.0468]], "relaxed_in": "r²SCAN", "starting_structure": "a calculated one from the Alexandria database"}, "ground_state": {"method": "r²SCAN", "program": "our DFT code", "energy_above_hull_meV_per_atom": 68, "magnetic_order": "antiferromagnetic"}, "notes_on_the_results": {"notes": ["Within 1.5 eV of the Fermi level the density of states, per eV and atom and averaged over about 0.1 eV, is highest (0.32) at +0.70 eV. Within 1.5 eV of the Fermi level it is lowest (0.050) at −0.60 eV."]}, "run_times": {"this_property": ["Our DFT code, r²SCAN single point with density of states (64 atoms, 120 k-points, 616-point k-mesh for the density of states, spin-polarised): 4.7 min on 16 vCPUs (AMD EPYC)."]}}